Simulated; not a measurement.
{"formula": "Ba2BiAs", "space_group": "Cmcm", "property": "electric field gradients and quadrupole couplings", "method": {"name": "r²SCAN+rVV10", "program": "dft", "known_error": "In our tests on 74 crystals, 83 quadrupole couplings of various elements lay typically 10% from the measured ones, and within 25% four times in five, though small ones can be far off."}, "notes": ["The gradients are for atoms at rest. Vzz is the tensor's principal value of largest size. A coupling is the size of eQVzz/h, for the isotope's tabulated quadrupole moment Q (Stone, IAEA, INDC(NDS)-0833, 2021, and for Bi arXiv:2503.19488). The gradients are calculated with harder PAW data than usual, which can change the gradients at elements other than Bi by about a tenth.", "Spin–orbit coupling is left out, which can move the gradients at and beside Bi. In our tests it moved some heavy elements' by next to nothing, and Bi's in Bi₂Se₃ by over half."], "caution": "Some of these results are doubtful; see the notes after them.", "values": {"sites": {"Ba": {"Vzz_1e21_V_per_m2": 6.62, "asymmetry": 0.04, "isotope": "137Ba", "quadrupole_coupling_size_MHz": 37.8, "highest_NQR_line_MHz": 18.9}, "Bi": {"Vzz_1e21_V_per_m2": 118, "asymmetry": 0.13, "Vzz_axis": "along b (towards a neighbouring As)", "isotope": "209Bi", "quadrupole_coupling_size_MHz": 1202, "highest_NQR_line_MHz": 200}, "As": {"Vzz_1e21_V_per_m2": 25.8, "asymmetry": 0.06, "isotope": "75As", "quadrupole_coupling_size_MHz": 194, "highest_NQR_line_MHz": 97.0}}}, "structure": {"cell": {"a": 4.752, "b": 14.203, "c": 8.828}, "sites": [["Ba", "8f", 0, 0.1276, 0.0067], ["Bi", "4c", 0, 0.5001, 0.25], ["As", "4c", 0, 0.6978, 0.25]], "relaxed_in": "r²SCAN+rVV10", "starting_structure": "a calculated one from the Alexandria database"}, "ground_state": {"method": "r²SCAN+rVV10", "program": "dft", "energy_above_hull_meV_per_atom": 76, "magnetic_order": "none"}, "notes_on_the_results": {"notes": ["By Löwdin's projections, Bi's p orbital along the axis of Vzz holds 0.83 electrons, and the two across it 1.36 each on average. These counts move charge from anions to cations, so they compare only between sites with like neighbours, and to about 0.03 electron. In our tests such counts followed large changes of a gradient, but not always those of about 10%.", "At Ba and As, a coarser mesh of k-points may change the gradient by up to a quarter, or by 0.04 × 10²¹ V/m² where it is small.", "The remaining notes are on the crystal's structure and ground state.", "The ground state's bands, in r²SCAN+rVV10, touch or overlap only slightly, and that functional can close a real gap.", "Spin–orbit coupling takes the ground state's density of states at the Fermi level from 0.13 to 0.08 per eV per atom."]}, "run_times": {"this_property": ["r²SCAN+rVV10 single point with electric field gradients, 2 runs (8 atoms, 800 eV cutoff): 36 s (750 k-points) and 82 s (1,344 k-points) on 16 vCPUs.", "r²SCAN+rVV10 single point (8 atoms, 288 k-points): 81 s on 4 vCPUs (Intel Xeon).", "Together these used 37 vCPU-minutes."]}}